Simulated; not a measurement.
{"series": "Permittivity and gap: anatase TiO₂ with 1 Zr for Ti in 8 formula units, as a (001) film under biaxial strain", "what_changes": "the strain", "about": "These values are gathered from the members' own records, and the series may have further members that aren't given here. A pair of members is compared in the methods that have both. The methods disagree on it if two put it in opposite orders, each by more than any stated margin, and it's otherwise too close to tell if one is within that margin. Signs are counted likewise. A percentage is null where the mean size is within the margin. Agreement between methods doesn't show that they're right.", "quantities": [{"quantity": "1000 over the static permittivity normal to the film", "methods_and_checks": ["DFT in VASP at 0 K, in small ordered cells, from structures that the learned potential PET-MAD proposed. Each functional has its own relaxations. A ferroelectric cell's permittivity is that of one frozen domain. So a dopant or strain that makes it more polar can lower it here, and yet raise it at room temperature, by bringing the Curie point nearer. No such permittivity has a check against measurements. Of the checks against measurements that bear on such cells, r²SCAN+rVV10 passed 1 and missed 4, as the members' records say. It missed the check of changes with doping and alloying. A doped cell is one arrangement in one shape of cell, either of which can decide the sign of a change."], "members": [{"member": "−2%", "note": "Its own record lists a doubt.", "r²SCAN+rVV10": 38.8, "PBEsol": 36.7, "LDA": 40.4}, {"member": "0%", "r²SCAN+rVV10": 38.8, "PBEsol": 36.6, "LDA": 39.8}, {"member": "+2%", "note": "By formal charges, its ions' shifts give a polarisation in µC/cm² of 2.2 in r²SCAN+rVV10, 2.4 in PBEsol and 2.1 in the LDA. Its own record lists a doubt.", "r²SCAN+rVV10": 30.8, "PBEsol": 28.3, "LDA": 33.4}], "agreement": {"margin": 0.5, "all methods": {"on_each_member's_sign": {"agree": 3, "disagree": 0}, "on_each_pair's_order": {"agree": 2, "disagree": 0, "too_close_to_tell": 1}}, "PBEsol against r²SCAN+rVV10": {"on_each_member's_sign": {"agree": 3, "disagree": 0}, "on_each_pair's_order": {"agree": 2, "disagree": 0, "too_close_to_tell": 1}, "mean_difference": -2.27, "mean_absolute_difference_as_percent_of_the_mean_size": 6.3, "mean_absolute_difference_in_changes_between_members_as_percent_of_their_mean_size": 5.0}, "LDA against r²SCAN+rVV10": {"on_each_member's_sign": {"agree": 3, "disagree": 0}, "on_each_pair's_order": {"agree": 2, "disagree": 0, "too_close_to_tell": 1}, "mean_difference": 1.73, "mean_absolute_difference_as_percent_of_the_mean_size": 4.8, "mean_absolute_difference_in_changes_between_members_as_percent_of_their_mean_size": 20.0}}}, {"quantity": "1000 over the mean static permittivity", "methods_and_checks": ["DFT in VASP at 0 K, in small ordered cells, from structures that the learned potential PET-MAD proposed. Each functional has its own relaxations. A ferroelectric cell's permittivity is that of one frozen domain. So a dopant or strain that makes it more polar can lower it here, and yet raise it at room temperature, by bringing the Curie point nearer. No such permittivity has a check against measurements. Of the checks against measurements that bear on such cells, r²SCAN+rVV10 passed 1 and missed 4, as the members' records say. It missed the check of changes with doping and alloying. A doped cell is one arrangement in one shape of cell, either of which can decide the sign of a change."], "members": [{"member": "−2%", "note": "Its own record lists a doubt.", "r²SCAN+rVV10": 27.5, "PBEsol": 25.7, "LDA": 29.9}, {"member": "0%", "r²SCAN+rVV10": 16.3, "PBEsol": 13.9, "LDA": 19.8}, {"member": "+2%", "note": "By formal charges, its ions' shifts give a polarisation in µC/cm² of 2.2 in r²SCAN+rVV10, 2.4 in PBEsol and 2.1 in the LDA. Its own record lists a doubt.", "r²SCAN+rVV10": 15.4, "PBEsol": 13.6, "LDA": 14.7}], "agreement": {"margin": 0.4, "all methods": {"on_each_member's_sign": {"agree": 3, "disagree": 0}, "on_each_pair's_order": {"agree": 2, "disagree": 0, "too_close_to_tell": 1}}, "PBEsol against r²SCAN+rVV10": {"on_each_member's_sign": {"agree": 3, "disagree": 0}, "on_each_pair's_order": {"agree": 2, "disagree": 0, "too_close_to_tell": 1}, "mean_difference": -2.0, "mean_absolute_difference_as_percent_of_the_mean_size": 10.1, "mean_absolute_difference_in_changes_between_members_as_percent_of_their_mean_size": 5.0}, "LDA against r²SCAN+rVV10": {"on_each_member's_sign": {"agree": 3, "disagree": 0}, "on_each_pair's_order": {"agree": 3, "disagree": 0}, "mean_difference": 1.73, "mean_absolute_difference_as_percent_of_the_mean_size": 11.1, "mean_absolute_difference_in_changes_between_members_as_percent_of_their_mean_size": 34.7}}}, {"quantity": "the permittivity between fields of ±1 MV/cm normal to the film", "methods_and_checks": ["DFT in VASP at 0 K, in small ordered cells, from structures that the learned potential PET-MAD proposed. Each functional has its own relaxations. Of the checks against measurements that bear on such cells, r²SCAN+rVV10 passed none and missed 1, as the members' records say. A doped cell is one arrangement in one shape of cell, either of which can decide the sign of a change."], "members": [{"member": "−2%", "note": "Its own record lists a doubt.", "r²SCAN+rVV10": 25.8, "PBEsol": 27.3, "LDA": 24.7}, {"member": "0%", "r²SCAN+rVV10": 25.8, "PBEsol": 27.2, "LDA": 25.1}, {"member": "+2%", "note": "Its own record lists a doubt.", "r²SCAN+rVV10": 32.5, "PBEsol": 35.4, "LDA": 30.0}], "agreement": {"margin": 0.9, "all methods": {"on_each_member's_sign": {"agree": 3, "disagree": 0}, "on_each_pair's_order": {"agree": 2, "disagree": 0, "too_close_to_tell": 1}}, "PBEsol against r²SCAN+rVV10": {"on_each_member's_sign": {"agree": 3, "disagree": 0}, "on_each_pair's_order": {"agree": 2, "disagree": 0, "too_close_to_tell": 1}, "mean_difference": 1.93, "mean_absolute_difference_as_percent_of_the_mean_size": 6.9, "mean_absolute_difference_in_changes_between_members_as_percent_of_their_mean_size": 22.4}, "LDA against r²SCAN+rVV10": {"on_each_member's_sign": {"agree": 3, "disagree": 0}, "on_each_pair's_order": {"agree": 2, "disagree": 0, "too_close_to_tell": 1}, "mean_difference": -1.43, "mean_absolute_difference_as_percent_of_the_mean_size": 5.1, "mean_absolute_difference_in_changes_between_members_as_percent_of_their_mean_size": 26.9}}}, {"quantity": "the gap, in eV", "methods_and_checks": ["DFT in VASP at 0 K, in small ordered cells, from structures that the learned potential PET-MAD proposed. Each functional has its own relaxations, but for the hybrids and any G₀W₀, which are on the r²SCAN+rVV10 structures. Of the checks against measurements that bear on such cells, HSE06 passed 1 and missed none, as the members' records say. A doped cell is one arrangement in one shape of cell, either of which can decide the sign of a change."], "members": [{"member": "−2%", "note": "Its own record lists a doubt.", "r²SCAN+rVV10": 2.78, "PBEsol": 2.37, "LDA": 2.36, "HSE06": 3.93, "dielectric-dependent hybrid": 3.81}, {"member": "0%", "r²SCAN+rVV10": 2.54, "PBEsol": 2.15, "LDA": 2.12, "HSE06": 3.68, "dielectric-dependent hybrid": 3.56}, {"member": "+2%", "note": "Its own record lists a doubt.", "r²SCAN+rVV10": 2.49, "PBEsol": 2.11, "LDA": 1.99, "HSE06": 3.64, "dielectric-dependent hybrid": 3.54}], "agreement": {"margin": 0.02, "all methods": {"on_each_member's_sign": {"agree": 3, "disagree": 0}, "on_each_pair's_order": {"agree": 2, "disagree": 0, "too_close_to_tell": 1}}, "PBEsol against r²SCAN+rVV10": {"on_each_member's_sign": {"agree": 3, "disagree": 0}, "on_each_pair's_order": {"agree": 3, "disagree": 0}, "mean_difference": -0.393, "mean_absolute_difference_as_percent_of_the_mean_size": 15.1, "mean_absolute_difference_in_changes_between_members_as_percent_of_their_mean_size": 10.3}, "LDA against r²SCAN+rVV10": {"on_each_member's_sign": {"agree": 3, "disagree": 0}, "on_each_pair's_order": {"agree": 3, "disagree": 0}, "mean_difference": -0.447, "mean_absolute_difference_as_percent_of_the_mean_size": 17.2, "mean_absolute_difference_in_changes_between_members_as_percent_of_their_mean_size": 27.6}, "HSE06 against r²SCAN+rVV10": {"on_each_member's_sign": {"agree": 3, "disagree": 0}, "on_each_pair's_order": {"agree": 3, "disagree": 0}, "mean_difference": 1.15, "mean_absolute_difference_as_percent_of_the_mean_size": 44.0, "mean_absolute_difference_in_changes_between_members_as_percent_of_their_mean_size": 3.4}, "dielectric-dependent hybrid against r²SCAN+rVV10": {"on_each_member's_sign": {"agree": 3, "disagree": 0}, "on_each_pair's_order": {"agree": 2, "disagree": 0, "too_close_to_tell": 1}, "mean_difference": 1.03, "mean_absolute_difference_as_percent_of_the_mean_size": 39.7, "mean_absolute_difference_in_changes_between_members_as_percent_of_their_mean_size": 10.3}}}]}